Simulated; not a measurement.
{"film": "amorphous In–Sn–Zn oxide (In:Sn:Zn = 4:1:1)", "defect": "an oxygen vacancy", "method": "Plane-wave PAW DFT in our DFT code, at the one k-point (¼, ¼, ¼) and at the film's own fixed lattice. r²SCAN found the structures, with the middle of a smooth cutoff at 330 eV in the searches and then at 540 eV. HSE06, DD-PBE0 and HISS are single points at those structures, at 510 eV. DD-PBE0 has 1/ε∞ = 0.248 of exact exchange, by the film's calculated ε∞, and HISS is a double range-separated hybrid. An even number of electrons was relaxed without spin, and then tested for a lower magnetic state in r²SCAN, but in the hybrids only at saddles with a narrow gap. \"HSE06, relaxed\" is no single point, but has each structure converged again in HSE06. At each charge DFT relaxed starting structures about the site, and for a full shell that stayed there a learned potential proposed more. The lowest form at the site was taken, which needn't be the lowest in the cell. Where hops were searched, it then settled, step by step, into any lower minimum that it reaches with its electrons kept, either over less than 0.2 eV or, if that minimum is no hop away, by a way no higher than its lowest hop. Values are for the settled form unless they say otherwise. A vacancy lies at that O site of the perfect film which is left over when all O are matched to those by the least movement, so it can move while trapped electrons stay on some of the same metals. An ionised one often settles at another site, and its main level then includes that move. Annealing, which wasn't done, would let an ionised one find lower sites and the glass close up further about it, and so raise its levels. Where no other start held two electrons, some moved metals or an O by 1 to 3 Å to make room for them, and how fast such a form arises is unknown. A formation energy has the Fermi level at the conduction edge, counts O from ½O₂ and H from ½H₂ at rest, and has Kumagai and Oba's correction for a charge's images. A level (q/q′) is the Fermi level at which those charges tie. Levels are counted from the same method's conduction edge in the perfect cell, with its atoms at rest, so a negative one is in the gap and a positive one in the band. A hop moves an O or H by over 1.5 Å to another site, or changes what an H is bonded to. It keeps any trapped electrons at every minimum and saddle on its way, and in r²SCAN has a barrier back of at least 0.15 eV. Its barrier is r²SCAN's highest saddle over the start, with no zero-point energy or correction for images. Where it has several, those within 0.1 eV of that one were tested too, and some lower ones, as where its prefactor is large. Its rate adds the waiting time over any of them that lengthens the wait by a quarter or more in some method. An untested one may still be the slowest. A rate is along that one way, and counts no time in any minimum but the start. A hop's end may fall further. A single hop may be undone, so these aren't the activation energies of diffusion. Rates are from harmonic transition-state theory with quantum modes and no thermal expansion, times Skodje and Truhlar's tunnelling factor for a parabolic barrier. A prefactor is one saddle's rate divided by exp(−barrier/kT), so it includes the zero-point energy, which the barrier leaves out. Every method's rate has r²SCAN's prefactor, in which any other mode within 15 cm⁻¹ of zero counts as 15. A site that has no such form, as one that traps nothing, has no value. A hop is a site's lowest of its sort in r²SCAN, even where the defect would sooner ionise. A site has no value where none of that sort was converged, and may have none where its search suggests a lower one, so those that have one needn't be typical. Nor has it one in a method in which the hop is shallow, with a filled level at its start or a counted saddle over the conduction edge or within 0.3 eV of it. Two sites of a cell that give the same values, as where they lead to one form, count once. Each quantity is over the sites that have it in all the methods shown, and a method that lacks over a fifth of its sites isn't shown. Sites are grouped by the metals about the vacant site, the hydroxyl's O or the hydride, and for a level about the O that was taken out.", "film's_making": "The film is modelled by 6 cubic and periodic cells of 150 atoms, with no surface and no hydrogen of their own. They're fully oxidised (In at +3, Sn at +4, Zn at +2), so no cation dopes them, and they have no carriers. A learned potential cooled each from a melt, at 30 K/ps from 1,900 to 700 K, at no pressure. Its cations began mixed at random, and cells so small can't show whether they would separate. r²SCAN relaxed the cells to zero pressure, though a cube keeps a shear stress, mostly of 1 to 2 GPa, and aged them: it put a vacancy (neutral, and +2) or a proton at each O, or a hydride beside each metal atom, relaxed, undid that and relaxed again, and kept forms that were over 0.04 eV lower with no O–O or metal–metal bond. A wider search can still find lower ones. A sputtered or ALD film isn't made so, and its structure may differ.", "known_errors": {"levels": "A random sample of defects was repeated, across some tens of amorphous oxides of In or Sn with various other cations. At the same structures, 34 r²SCAN levels differed in VASP by 0.03 eV, and 70 formation energies by 0.05 (root mean squares; 2 and 4% of the gap). From each method's conduction edge, 136 levels lay on average 0.53 eV higher in r²SCAN than in the RPA with G₀W₀'s edge, and 0.38 higher in HSE06 (20 and 14% of G₀W₀'s gap). DD-PBE0's and HISS's differed from the RPA's by 2 and 4% of it (root mean squares), though their gaps are 19 and 23% wider. None of those was a one-electron level, or that of a hydroxyl's own search. The following tests are of the same methods in amorphous In–Ga–Zn oxides, and not in this film. At 34 sites r²SCAN's search was repeated with twice the effort and another seed. Of their 60 forms, 49 kept their energy within 0.05 eV. Seven came out lower, by up to 0.4 eV (about 30% of r²SCAN's gap), and four higher, by up to 0.75. Forms in five compositions were relaxed again in cells eight times as large, in r²SCAN at the lower cutoff and with no new search. Some bare vacancies then gave their electrons to the band, and fell by 0.4 to 1.5 eV (30% of r²SCAN's gap or more), so the small cell can hold forms that a film wouldn't. They were all three neutral ones whose filled level lay within 0.3 eV of the conduction edge, three of 13 from there to 0.7, and seven of nine at +1 within 0.6, but none of 13 deeper forms. With electrons kept at the defect, 39 levels moved by 0.05 eV (root mean square; 4% of that gap), and 81 formation energies by 0.06, but 20 others, in which more than five atoms move over 0.5 Å, by 0.18 (15%). Where the ionised vacancy barely stays at its site, how far it settles depends on the search. ", "hops": "A random sample of defects was repeated, across some tens of amorphous oxides of In or Sn with various other cations. At the same structures, 55 r²SCAN barriers differed in VASP by 0.04 eV (root mean square; 5% of their mean). Against the RPA at the same structures, 227 barriers differed by 14% of their mean in r²SCAN, 8% in HSE06, 7% in DD-PBE0 and 18% in HISS (root mean squares). On average r²SCAN's were 7% lower, and HISS's 7% higher. The following tests are of the same methods in amorphous In–Ga–Zn oxides, and not in this film. At 34 sites r²SCAN's search was repeated with twice the effort and another seed. Of their 50 lowest barriers, 37 stayed within 0.05 eV. The rest moved by a median of 24%, and three several-fold, mostly as the defect began in another form. At the full cutoff and with opposite finite differences, 12 hops' r²SCAN prefactors moved by 0.08 of a decade (root mean square; 20%), but the harmonic approximation itself wasn't tested. Converged again in cells eight times as large, in r²SCAN at the lower cutoff, 61 barriers moved by 0.10 eV (root mean square; 12% of their mean), and most where the defect rearranges the film widely. Nine more had saddles whose filled level lay over r²SCAN's conduction edge or within 0.3 eV of it, and at least four of those ionised. Even with their electrons kept at the defect, the nine fell by 25% on average (17% in HSE06 at those structures), and two by over 75%. "}, "lab_check": {"levels": "Nothing that this method gives for defects in this film has been checked against measurements. Against six measured amorphous oxides with Sn or Mg, HSE06's gaps were on average 31% too narrow, and HISS's and DD-PBE0's 12 and 15% off (root mean squares). What follows is of the same method in oxides of In, Ga and Zn alone. We found no measured thermodynamic level or formation energy of this defect in an amorphous film, so those and their trends with composition are unchecked. In crystalline ZnO, each method makes the vacancy deep, with no stable +1 charge, as is observed. Its filled level's depth there was 32% (1.0 eV) less than its absorption peak's energy in HSE06, which misses our bar of 0.8 eV, and 9 to 11% less in DD-PBE0 and HISS. With no bar set, 53 neutral vacancies' filled levels in amorphous InGaZnO₄ were compared with the mean optical depths of states in two sorts of transistor, which were put down to vacancies only by comparison with DFT. On average HSE06's were 17 and 31% too shallow, DD-PBE0's 36 and 13% too deep, and HISS's within 15%. HSE06's gap of amorphous InGaZnO₄ is 21% under measured ones, and DD-PBE0's and HISS's are 8 to 9% over.", "hops": "Nothing that this method gives for defects in this film has been checked against measurements. Against six measured amorphous oxides with Sn or Mg, HSE06's gaps were on average 31% too narrow, and HISS's and DD-PBE0's 12 and 15% off (root mean squares). What follows is of the same method in oxides of In, Ga and Zn alone. We found no measured barrier or rate that is known to be this defect's, so these values are unchecked. Models of films' anneals and transistors' drift that were built on like calculations have missed their tests against measurements."}, "density_g/cm³": 6.72, "sites": "24 in 6 cells, each chosen at random, apart from its cell's others", "of_which_are_in_a_lower_form_of_their_cell,_to_which_the_defect_led,_and_needn't_be_typical": 3, "mean_gap_eV": {"r²SCAN": 0.96, "HSE06": 1.97, "DD-PBE0": 2.63, "HISS": 2.87, "HSE06, relaxed": 2.05}, "sites_that_trap_no_further_electrons_in_r²SCAN,_which_alone_searched_them": 2, "other_sites_by_their_stable_charge_at_the_conduction_edge,_before_any_hop": {"r²SCAN": {"+2": 21}, "HSE06": {"+2": 21}}, "sites_whose_lowest_way_out_found_in_r²SCAN_is_to_ionise,_by_charge": {"0": 20}, "the level (+2/0) from the conduction edge, in eV": {"sites": 20, "mean": {"r²SCAN": 0.81, "HSE06": 0.67, "DD-PBE0": 0.38, "HISS": 0.39, "HSE06, relaxed": 0.63}, "standard_deviation": {"r²SCAN": 0.43, "HSE06": 0.43, "DD-PBE0": 0.43, "HISS": 0.46, "HSE06, relaxed": 0.43}, "least": {"r²SCAN": 0.16, "HSE06": 0.01, "DD-PBE0": -0.29, "HISS": -0.37, "HSE06, relaxed": -0.03}, "most": {"r²SCAN": 1.85, "HSE06": 1.68, "DD-PBE0": 1.39, "HISS": 1.43, "HSE06, relaxed": 1.63}, "note": "It leaves out the 2 at which r²SCAN traps nothing, which probably lowers it. At 2 of the film's sites the form at charge 0 lies over 1 eV above another trap that its search found, and such sites raise the mean. At 11 of those 20 sites it rests on a form that is shallow in r²SCAN, with a filled level over the conduction edge or within 0.3 eV of it, and half or more of such forms ionised in a larger cell of an In–Ga–Zn oxide."}, "the level (+2/0) from the conduction edge once each charge has made the most downhill of its lowest few hops, if any, in eV": {"sites": 19, "mean": {"r²SCAN": 0.97, "HSE06": 0.84, "DD-PBE0": 0.55, "HISS": 0.57, "HSE06, relaxed": 0.8}, "standard_deviation": {"r²SCAN": 0.39, "HSE06": 0.38, "DD-PBE0": 0.38, "HISS": 0.4, "HSE06, relaxed": 0.39}, "least": {"r²SCAN": 0.47, "HSE06": 0.26, "DD-PBE0": -0.03, "HISS": -0.12, "HSE06, relaxed": 0.22}, "most": {"r²SCAN": 1.85, "HSE06": 1.68, "DD-PBE0": 1.39, "HISS": 1.43, "HSE06, relaxed": 1.63}, "note": "It leaves out the 2 at which r²SCAN traps nothing, which probably lowers it. At 2 of the film's sites the form at charge 0 lies over 1 eV above another trap that its search found, and such sites raise the mean. At 11 of those 19 sites it rests on a form that is shallow in r²SCAN, with a filled level over the conduction edge or within 0.3 eV of it, and half or more of such forms ionised in a larger cell of an In–Ga–Zn oxide."}, "the level (+2/0) from the conduction edge with both charges at the chosen site, before any settling elsewhere, in eV": {"sites": 15, "mean": {"r²SCAN": 0.44, "HSE06": 0.3, "DD-PBE0": 0.0, "HISS": -0.01, "HSE06, relaxed": 0.26}, "standard_deviation": {"r²SCAN": 0.29, "HSE06": 0.31, "DD-PBE0": 0.32, "HISS": 0.36, "HSE06, relaxed": 0.3}, "least": {"r²SCAN": -0.12, "HSE06": -0.32, "DD-PBE0": -0.62, "HISS": -0.76, "HSE06, relaxed": -0.35}, "most": {"r²SCAN": 0.9, "HSE06": 0.77, "DD-PBE0": 0.48, "HISS": 0.45, "HSE06, relaxed": 0.71}, "note": "It leaves out the 2 at which r²SCAN traps nothing, which probably lowers it. At 2 of the film's sites the form at charge 0 lies over 1 eV above another trap that its search found, and such sites raise the mean. At 9 of those 15 sites it rests on a form that is shallow in r²SCAN, with a filled level over the conduction edge or within 0.3 eV of it, and half or more of such forms ionised in a larger cell of an In–Ga–Zn oxide."}, "the formation energy at charge +2, in eV": {"sites": 24, "mean": {"r²SCAN": 1.78, "HSE06": 1.83, "DD-PBE0": 2.43, "HISS": 2.88, "HSE06, relaxed": 1.9}, "standard_deviation": {"r²SCAN": 0.64, "HSE06": 0.63, "DD-PBE0": 0.63, "HISS": 0.66, "HSE06, relaxed": 0.62}, "least": {"r²SCAN": 0.58, "HSE06": 0.99, "DD-PBE0": 1.58, "HISS": 2.0, "HSE06, relaxed": 1.01}, "most": {"r²SCAN": 3.14, "HSE06": 3.18, "DD-PBE0": 3.78, "HISS": 4.23, "HSE06, relaxed": 3.24}, "HSE06's_mean_by_the_metals": {"In2Sn": "1.31 at 3 sites", "In3Zn": "1.47 at 4 sites", "In4": "2.33 at 4 sites", "InSnZn": "2.53 at 3 sites"}}, "the formation energy at charge 0, in eV": {"sites": 20, "mean": {"r²SCAN": 3.41, "HSE06": 3.21, "DD-PBE0": 3.23, "HISS": 3.7, "HSE06, relaxed": 3.19}, "standard_deviation": {"r²SCAN": 0.54, "HSE06": 0.56, "DD-PBE0": 0.56, "HISS": 0.65, "HSE06, relaxed": 0.56}, "least": {"r²SCAN": 2.52, "HSE06": 2.3, "DD-PBE0": 2.31, "HISS": 2.61, "HSE06, relaxed": 2.27}, "most": {"r²SCAN": 4.62, "HSE06": 4.46, "DD-PBE0": 4.48, "HISS": 5.12, "HSE06, relaxed": 4.42}, "note": "At 2 of the film's sites the form at charge 0 lies over 1 eV above another trap that its search found, and such sites raise the mean. At 11 of those 20 sites it rests on a form that is shallow in r²SCAN, with a filled level over the conduction edge or within 0.3 eV of it, and half or more of such forms ionised in a larger cell of an In–Ga–Zn oxide."}, "the trapped electrons' Kohn–Sham level, where it's the highest filled one, at charge 0, from the conduction edge, in eV": {"sites": 19, "mean": {"r²SCAN": -0.3, "HSE06": -0.76, "DD-PBE0": -1.38, "HISS": -1.22, "HSE06, relaxed": -0.92}, "standard_deviation": {"r²SCAN": 0.3, "HSE06": 0.4, "DD-PBE0": 0.41, "HISS": 0.5, "HSE06, relaxed": 0.3}, "least": {"r²SCAN": -0.82, "HSE06": -1.47, "DD-PBE0": -2.12, "HISS": -2.12, "HSE06, relaxed": -1.54}, "most": {"r²SCAN": 0.2, "HSE06": -0.1, "DD-PBE0": -0.68, "HISS": -0.35, "HSE06, relaxed": -0.44}, "note": "It leaves out any site whose level is buried in the valence band in one of these methods, and so may be too shallow. At 11 of those 19 sites it rests on a form that is shallow in r²SCAN, with a filled level over the conduction edge or within 0.3 eV of it, and half or more of such forms ionised in a larger cell of an In–Ga–Zn oxide."}, "the barrier of the lowest hop found at charge +2 (the vacancy moves), in eV": {"sites": 24, "mean": {"r²SCAN": 0.62, "HSE06": 0.64, "DD-PBE0": 0.64, "HISS": 0.69, "HSE06, relaxed": 0.63}, "standard_deviation": {"r²SCAN": 0.34, "HSE06": 0.35, "DD-PBE0": 0.35, "HISS": 0.42, "HSE06, relaxed": 0.35}, "least": {"r²SCAN": 0.21, "HSE06": 0.08, "DD-PBE0": 0.09, "HISS": -0.09, "HSE06, relaxed": 0.1}, "most": {"r²SCAN": 1.51, "HSE06": 1.45, "DD-PBE0": 1.46, "HISS": 1.5, "HSE06, relaxed": 1.44}, "HSE06's_mean_by_the_metals": {"In2Sn": "0.79 at 3 sites", "In3Zn": "0.77 at 4 sites", "In4": "0.51 at 4 sites"}}, "log10 of the rate per second of the lowest hop found at charge +2 (the vacancy moves), at 100 °C": {"sites": 24, "mean": {"r²SCAN": 4.6, "HSE06": 4.4, "DD-PBE0": 4.4, "HISS": 3.4, "HSE06, relaxed": 4.5}, "standard_deviation": {"r²SCAN": 4.4, "HSE06": 4.5, "DD-PBE0": 4.5, "HISS": 5.1, "HSE06, relaxed": 4.5}, "note": "At 1 of the 24 sites the hop is too fast for the theory in some method, and the mean takes its formula's rate all the same, up to kT/h."}, "log10 of the rate per second of the lowest hop found at charge +2 (the vacancy moves), at 250 °C": {"sites": 24, "mean": {"r²SCAN": 7.0, "HSE06": 6.9, "DD-PBE0": 6.9, "HISS": 6.2, "HSE06, relaxed": 6.9}, "standard_deviation": {"r²SCAN": 3.1, "HSE06": 3.2, "DD-PBE0": 3.2, "HISS": 3.6, "HSE06, relaxed": 3.2}, "note": "At 1 of the 24 sites the hop is too fast for the theory in some method, and the mean takes its formula's rate all the same, up to kT/h."}, "log10 of the rate per second of the lowest hop found at charge +2 (the vacancy moves), at 400 °C": {"sites": 24, "mean": {"r²SCAN": 8.4, "HSE06": 8.3, "DD-PBE0": 8.3, "HISS": 7.7, "HSE06, relaxed": 8.3}, "standard_deviation": {"r²SCAN": 2.4, "HSE06": 2.5, "DD-PBE0": 2.5, "HISS": 2.8, "HSE06, relaxed": 2.5}, "note": "At 1 of the 24 sites the hop is too fast for the theory in some method, and the mean takes its formula's rate all the same, up to kT/h."}, "the barrier of the lowest hop found at charge 0 (the vacancy moves), in eV": {"sites": 5, "mean": {"DD-PBE0": 1.86, "HISS": 2.14}, "standard_deviation": {"DD-PBE0": 0.67, "HISS": 0.69}, "least": {"DD-PBE0": 1.02, "HISS": 1.28}, "most": {"DD-PBE0": 2.7, "HISS": 2.85}, "note": "In r²SCAN the defect would probably ionise first at 4 of them, and the hop is shallow at 5 of them, where a larger cell would probably lower its barrier."}, "log10 of the rate per second of the lowest hop found at charge 0 (the vacancy moves), at 100 °C": {"sites": 5, "mean": {"DD-PBE0": -11.1, "HISS": -14.8}, "standard_deviation": {"DD-PBE0": 9.6, "HISS": 9.7}}, "log10 of the rate per second of the lowest hop found at charge 0 (the vacancy moves), at 250 °C": {"sites": 5, "mean": {"DD-PBE0": -3.9, "HISS": -6.6}, "standard_deviation": {"DD-PBE0": 7.0, "HISS": 7.0}}, "log10 of the rate per second of the lowest hop found at charge 0 (the vacancy moves), at 400 °C": {"sites": 5, "mean": {"DD-PBE0": 0.1, "HISS": -2.0}, "standard_deviation": {"DD-PBE0": 5.6, "HISS": 5.6}}}